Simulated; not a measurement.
{"formula": "Ba8PdPt2In", "space_group": "P2/m", "property": "orbital make-up of the electronic states", "method": {"name": "r²SCAN, with Löwdin's projections of the states", "program": "our DFT code", "known_error": "In our tests on 61 crystals, our DFT code and VASP agreed within 0.05 eV on a centre and 1 point on a share nine times in ten, but another choice of orbitals often changes a share by 10 to 60% of itself, and typically moves a centre by 0.1 eV, or by 0.3 for an early metal's d and 0.7 for a metal's p."}, "notes": ["Our DFT code projects the states on free atoms' orbitals, made orthogonal by Löwdin's method, and our own script averages over energy, so counts and shares are approximate.", "A shell's centre is the mean energy of the middle 80% of its filled states, over all its element's atoms, and its marks are the means around their 10% and 90% points. Its count includes its share of the bonds, so a formally empty shell has one too.", "Energies are from the Fermi level, and states are counted down to −12 eV, or −17 for Ba 5p, In 5s and In 5p. A shell may have gaps between its marks, so its centre is a mean and needn't be a level. Weight in a distant band can pull a mark far out, and the centre too.", "Densities of states are of both spins, and are converged to about 5%, except beside narrow peaks and in dips. Those at the Fermi level are averaged over about 0.1 eV, so beside a steep edge they take in its tail.", "The rest of the states lies in shells that aren't named, such as most elements' outer s, or in no orbital, as between the atoms. Most metals' empty p shells aren't projected on, so their neighbours' counts and shares take in part of that weight.", "The empty d shell of Ba is projected on for the shares, and not for the counts.", "The d shell of Ba is wide enough to take in part of the neighbours' states, so its weight at the Fermi level can be too high.", "These states are calculated without spin–orbit coupling, which would split Ba 5p, In 5p and Pt 5d."], "structure": {"cell": {"a": 7.651, "b": 9.773, "c": 7.664, "beta": 91.74}, "sites": [["Ba", "2m", 0.3021, 0, 0.6955], ["Ba", "2n", 0.3156, 0.5, 0.6808], ["Ba", "4o", 0.2079, 0.2283, 0.2051], ["Pd", "1a", 0, 0, 0], ["Pt", "2l", 0.5, 0.2452, 0.5], ["In", "1b", 0, 0.5, 0]], "relaxed_in": "r²SCAN", "starting_structure": "a calculated one from the Alexandria database"}, "values": {"filled_shells": {"Ba 5p": {"electrons_per_atom": 6.0, "centre_eV": -14.37, "lower_mark_eV": -14.6, "upper_mark_eV": -14.2}, "Pd 4d": {"electrons_per_atom": 9.7, "centre_eV": -2.86, "lower_mark_eV": -3.1, "upper_mark_eV": -2.7}, "Pt 5d": {"electrons_per_atom": 9.6, "centre_eV": -2.98, "lower_mark_eV": -3.2, "upper_mark_eV": -2.8}, "In 5s": {"electrons_per_atom": 1.8, "centre_eV": -5.11, "lower_mark_eV": -5.2, "upper_mark_eV": -3.2}, "In 5p": {"electrons_per_atom": 3.2, "centre_eV": -0.83, "lower_mark_eV": -3.5, "upper_mark_eV": -0.2}}, "states_at_the_fermi_level_per_eV_per_atom": 0.51, "mean_states_per_eV_per_atom_in_ranges_from_the_fermi_level": {"−1.5 to 0 eV": 0.61, "−0.3 to 0 eV": 0.58, "0 to 0.3 eV": 0.78, "0 to 1.5 eV": 1.31}, "shares_at_the_fermi_level_percent": {"Ba 5d": 61, "In 5p": 14, "Pt 5d": 1, "In 5s": 1, "the rest": 22}, "states_at_the_fermi_level_per_eV_per_atom_of_its_element": {"Ba 5d": 0.46, "Pd 4d": 0.029, "Pt 5d": 0.033, "In 5s": 0.041, "In 5p": 0.88}}, "ground_state": {"method": "r²SCAN", "program": "our DFT code", "energy_above_hull_meV_per_atom": 64, "magnetic_order": "none"}, "notes_on_the_results": {"notes": ["Within 1.5 eV of the Fermi level the density of states, per eV and atom and averaged over about 0.1 eV, is highest (2.01) at +1.00 eV. It stays above half of that from +0.48 to +1.43 eV. Unaveraged, it is under 0.002, as in a gap or a very light band, from about −1.68 to −1.38 eV.", "The remaining notes are on the crystal's structure and ground state.", "The crystal's structure is within 0.1 Å of space group Cmmm."]}, "run_times": {"this_property": ["Our DFT code, r²SCAN single point with density of states, 2 runs (12 atoms, 100 k-points, 567-point k-mesh for the density of states): 74 to 76 s each on 16 vCPUs (AMD EPYC).", "Of these, the runs added for the analysis of the shells (methods run: r²SCAN) used 20 vCPU-minutes.", "Of these, the runs added for the analysis of the Fermi level (methods run: r²SCAN) used 20 vCPU-minutes.", "A calculation may also rest on runs that weren't added for it."]}}